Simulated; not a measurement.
{"formula": "Na3SbS4", "space_group": "P-42_1c", "property": "the optical frequencies, with the atoms that move in each", "method": {"name": "lattice dynamics at Γ, starting from the crystal as relaxed in OFR2", "program": "VASP 6.6.1", "run_in": "OFR2", "as_run": ["VASP calculated the vibrations at Γ from displacements in OFR2, for the relaxed crystal."], "in_general": "The harmonic frequencies at the zone centre of the primitive cell are calculated in the ground state's own method and magnetic order, for a metal or an insulator. They leave out the longitudinal shift, anharmonicity and the rest of the zone, so they can't show that a crystal is stable. Against 15 or more crystals' measurements, r²SCAN's and HSE06's highest frequency was typically 2 or 3% off, more if soft. Our DFT code gives the force constants, or VASP the forces on displaced atoms, from which our own scripts take them. The scripts impose the crystal's symmetry and the acoustic sum rule, and find the modes."}, "notes": ["VASP calculated the vibrations at Γ from displacements in OFR2, for the relaxed crystal."], "structure": {"cell": {"a": 7.053, "c": 7.213}, "sites": [["Na", "2a", 0, 0, 0], ["Na", "4d", 0, 0.5, 0.0684], ["Sb", "2b", 0, 0, 0.5], ["S", "8e", 0.1742, 0.2114, 0.3151]], "relaxed_in": "OFR2", "starting_structure": "a measured one from the Crystallography Open Database"}, "values": {"lowest_optical_vibration_at_Γ_in_cm⁻¹": 28, "highest_vibration_at_Γ_without_the_longitudinal_shift_in_cm⁻¹": 384}, "notes_on_the_results": {"notes": ["Optical vibrations at Γ in cm⁻¹, each with the element that has the largest share of its kinetic energy: 28 (×2, 59% Na), 65 (×2, 80% Na), 69 (82% Na), 78 (×2, 49% Sb), 78 (58% Sb), 79 (83% Na), 105 (×2, 59% S), 113 (×2, 76% S), 119 (60% S), 123 (84% S), 130 (×2, 77% Na), 136 (78% Na), 145 (72% Na), 145 (×2, 83% Na), 149 (56% S), 153 (71% Na), 156 (99% S), 156 (×2, 43% Na), 161 (72% S), 175 (89% S), 180 (84% S), 182 (×2, 87% Na), 189 (70% S), 193 (92% S), 198 (×2, 53% S), 209 (×2, 68% S), 352 (100% S), 356 (100% S), 371 (78% S), 373 (×2, 78% S), 383 (73% S), 384 (×2, 72% S). In a polar crystal these are the transverse frequencies.", "Each element's frequency in cm⁻¹, if one of its atoms moved in every primitive cell, all in step, with the other atoms held, as a root mean square over sites and directions: Na 136, Sb 205 and S 230. The root mean square of all the frequencies at Γ, with the three acoustic ones as zero, is 196 cm⁻¹."]}, "run_times": {"this_calculation": ["VASP, OFR2 forces in one displaced cell for Γ phonons, 18 runs (16 atoms, 48 k-points): 2.9 to 10 min each on 16 vCPUs, summing to 1.8 h."]}}